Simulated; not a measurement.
{"material": "amorphous Zr₆₃Al₂₂Si₈Hf₇ oxide", "nominal_atomic_percent": {"Al": 7.61, "Hf": 2.42, "O": 65.4, "Si": 2.77, "Zr": 21.8}, "how_its_cells_were_made": "The learned potential PET-MAD-S 1.6 cooled 6 melts of about 101 atoms (starting temperature 3500 to 4200 K) at 76 to 91 K/ps, with its pressure corrected to DFT's, to 45% of their starting temperature, and then to 300 K in a few ps. VASP, in r²SCAN+rVV10 without spin, then relaxed each glass's atoms and volume at 0 K. Springs kept the hot anions from pairing. So fast a quench leaves more disorder than a real glass has, and the composition may really crystallise or unmix.", "cell": "Number 4 of 6. One cell's values scatter about the glass's.", "atoms_in_the_cell": {"Al": 6, "Hf": 3, "O": 65, "Si": 3, "Zr": 22}, "structure": {"method": "A learned potential's quench, last relaxed in r²SCAN+rVV10 by our DFT code.", "cubic_cell_side_angstrom": 10.489, "positions_angstrom": {"Al": [[5.29, 9.71, 2.77], [8.48, 3.39, 7.89], [10.04, 2.1, 5.48], [2.35, 8.06, 2.56], [3.32, 1.87, 2.02], [1.68, 10.37, 7.53]], "Hf": [[2.36, 0.93, 4.81], [4.17, 8.65, 5.52], [3.66, 3.01, 7.76]], "O": [[0.44, 5.35, 4.27], [2.78, 4.81, 7.53], [2.32, 3.61, 9.69], [4.16, 5.58, 10.34], [6.29, 5.46, 2.3], [9.0, 7.36, 1.56], [0.75, 8.95, 3.16], [7.39, 0.68, 0.24], [9.03, 4.76, 8.84], [0.05, 2.48, 9.67], [8.23, 9.53, 7.13], [2.68, 9.86, 6.18], [7.07, 9.05, 9.33], [3.78, 6.02, 2.23], [0.18, 7.56, 5.31], [8.36, 5.96, 4.11], [0.54, 0.63, 6.14], [9.24, 7.48, 9.47], [8.93, 10.23, 2.24], [0.46, 5.75, 6.99], [6.1, 0.8, 6.57], [3.73, 2.38, 3.74], [5.11, 3.54, 6.42], [5.75, 5.78, 7.81], [9.39, 4.66, 2.02], [4.59, 8.02, 9.76], [2.33, 1.23, 0.41], [6.58, 0.33, 3.61], [1.01, 2.48, 4.55], [0.33, 5.2, 0.06], [1.89, 6.6, 9.35], [1.79, 8.94, 0.83], [2.16, 0.67, 2.8], [4.57, 3.15, 1.48], [4.24, 10.4, 4.3], [2.84, 7.7, 4.28], [8.03, 2.11, 2.51], [5.53, 8.29, 3.98], [5.09, 0.45, 9.41], [3.97, 8.61, 1.89], [3.52, 1.78, 6.18], [4.64, 0.59, 1.53], [8.0, 1.95, 8.67], [5.92, 8.19, 6.65], [9.16, 3.47, 4.48], [10.46, 1.95, 1.8], [9.96, 3.24, 6.9], [9.0, 0.79, 4.72], [6.97, 6.54, 10.22], [0.38, 9.1, 7.68], [8.59, 8.56, 4.31], [6.41, 8.75, 1.57], [2.18, 3.7, 2.04], [10.02, 9.99, 10.44], [2.39, 9.58, 8.97], [5.85, 5.69, 5.12], [8.25, 6.76, 6.61], [7.54, 3.53, 0.49], [5.08, 3.03, 9.1], [1.31, 6.65, 2.09], [2.06, 1.56, 8.27], [6.13, 3.26, 4.01], [3.25, 7.34, 6.81], [7.56, 4.21, 6.62], [3.1, 4.89, 4.7]], "Si": [[8.13, 0.69, 3.32], [6.04, 4.84, 6.49], [1.62, 2.12, 9.75]], "Zr": [[5.73, 2.14, 0.22], [0.59, 10.4, 1.76], [7.66, 4.13, 3.05], [9.74, 9.36, 5.9], [6.91, 0.28, 8.26], [8.14, 9.0, 0.57], [2.36, 5.34, 0.81], [7.04, 7.46, 4.95], [8.78, 5.65, 0.26], [5.32, 6.89, 1.12], [3.85, 6.53, 8.56], [3.77, 9.76, 10.47], [4.43, 4.41, 3.36], [7.28, 7.39, 8.25], [0.42, 3.62, 3.01], [2.01, 6.24, 5.59], [5.32, 1.67, 5.0], [9.4, 5.22, 5.78], [0.67, 8.4, 9.53], [8.87, 2.01, 0.44], [0.71, 4.69, 8.65], [10.08, 7.15, 3.33]]}}, "density": {"method": "The volume that VASP's r²SCAN+rVV10 gave after the learned potential's quench.", "known_error": "It was 4% from the measured density (root mean square) in 45 oxide glasses and dense films.", "g_per_cm3": 5.51}, "thermal_conductivity": {"method": "Calculated by the harmonic theory of Allen and Feldman, in r²SCAN+rVV10 without spin, by our plane-wave PAW DFT code. That relaxed the cell's atoms again at its volume, to 0.003 eV/Å, and found its force constants by perturbation theory, at 500 eV and Γ. They were interpolated to 4×4×4 wavevectors, with the long-ranged forces of the Born charges. A mode's diffusivity sums its couplings to the others by the heat flux, and we gave that sum's delta function a Gaussian's standard deviation of 1.2 meV, which is four spacings of the lower half of the modes. The modes have Bose–Einstein statistics, and the structure is frozen at every temperature. Anharmonicity, the long free paths of sound waves, any electrons' heat and a film's interfaces are left out.", "known_error": "It usually reads low, and it failed its check on films. For about 55 bulk oxide glasses at room temperature, it gave a median 0.8 of the measured value, and 0.65 to 1.1 for eight in ten. About a quarter of those were measured as diffusivities, which we multiplied by our own heat capacities. For 19 oxide and nitride films the median was 0.8 too, but that range was 0.5 to 1.6, and it predicted the changes between one laboratory's films no better than assuming none. In–Zn and In–Ga–Zn oxides read 0.45 to 0.75, and no oxide of Hf or Zr could be checked. Other temperatures are nearly unchecked, and the cold values can be much lower still, as Si₃N₄'s was at 100 K.", "cautions": ["Some of these results are doubtful; see the notes after them."], "at_300_k_w_per_m_k": 1.07, "along_x_y_and_z_at_300_k_w_per_m_k": [1.13, 1.01, 1.08], "by_temperature_w_per_m_k": {"100 K": 0.491, "150 K": 0.713, "200 K": 0.876, "250 K": 0.991, "300 K": 1.07, "400 K": 1.17, "500 K": 1.23, "600 K": 1.26}, "notes_on_the_results": {"cautions": ["In this cell, some interpolated modes away from Γ are imaginary, and are left out."]}}, "dielectric_response": {"method": "Perturbation theory in r²SCAN+rVV10 by our DFT code, on a shifted 2×2×2 mesh, with the ions' part from the harmonic modes at Γ. One soft mode can dominate that part in a cell.", "known_error": "These weren't themselves checked against measurements. In 356 oxide cells both constants were a median 2% above those of a method in VASP, whose static constant erred by about 25% against measured oxides. That one was 1.6 to 1.8 times too high for five of nine films with much La or Zr, and only 0.4 to 0.6 of the four highest measured constants, those of Nb₂O₅, SrTa₂O₆, LaLuO₃ and a bismuth borate.", "electronic_dielectric_constant": 4.36, "static_dielectric_constant": 24.2, "mean_born_charges_e": {"Al": 3.11, "Hf": 4.98, "O": -2.41, "Si": 3.46, "Zr": 5.13}}, "run_times": ["r²SCAN+rVV10 relaxation, perturbation theory with a field and Allen–Feldman sums in our DFT code (99 atoms): 470 s on 16 vCPUs (AMD EPYC)."]}